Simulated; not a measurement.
{"formula": "Ag2ZnGeTe4", "space_group": "I-4", "property": "surface energy and band edges", "of": {"face": "(1 1 0)", "termination": "half a plane of AgZn, with Te at 0.10 Å beneath it as cut"}, "method": {"name": "r²SCAN+rVV10 on a slab", "program": "dft"}, "notes": ["The cut leaves half of one plane on each side, and a face that ends in a whole plane can have very different values.", "The cut breaks 7.5 Ag–Te (2.75 to 2.78 Å) and 3.7 Zn–Te (2.63 Å) bonds per nm², for the two new faces together.", "The slab is bare and stoichiometric. A learned potential (PET-OMat) chose its cut and starting positions, from which r²SCAN+rVV10 relaxed it, with its middle held.", "The values leave out spin–orbit coupling.", "The remaining notes are on the crystal's structure and ground state.", "The ground state's two gaps alone don't show whether spin–orbit coupling has inverted the bands.", "r²SCAN+rVV10 puts Cu's and Ag's filled d levels too high, so such a compound's gap is typically 0.6 to 1.1 eV too narrow, and can close.", "With spin–orbit coupling a gap in r²SCAN+rVV10 is usually too narrow, unless the bands are inverted, so it needn't be nearer the real one than the gap without."], "caution": "Some of these results are doubtful; see the notes after them.", "structure": {"cell": {"a": 6.319, "c": 12.005}, "sites": [["Ag", "2a", 0, 0, 0], ["Ag", "2c", 0, 0.5, 0.25], ["Zn", "2b", 0, 0, 0.5], ["Ge", "2d", 0, 0.5, 0.75], ["Te", "8g", 0.2305, 0.2534, 0.6242]], "relaxed_in": "r²SCAN+rVV10", "starting_structure": "a calculated one, made by putting other elements into a structure from the Materials Project or the Crystallography Open Database and relaxing it with the learned potential PET-OMat", "slab": {"atoms": 80, "thickness_A": 22.3, "surface_cell": {"a": 8.94, "b": 12.01, "gamma": 90.0}}}, "values": {"surface_energy_J_per_m2": null, "ionisation_energy_eV": null, "electron_affinity_eV": null}, "ground_state": {"method": "r²SCAN+rVV10", "program": "dft", "energy_above_hull_meV_per_atom": 0, "magnetic_order": "none"}, "notes_on_the_results": {"notes": ["More than 3.5 Å below the face, neighbouring atoms move 0.5 Å against each other as the slab relaxes, so it may no longer be a piece of this crystal. So its figures are unreliable, and none is given as a value."], "on_the_method": {"known_error": "None applies, since it gives no value."}}, "run_times": {"this_property": ["The learned potential PET-OMat, first guess at the structure, which DFT may not use (8 atoms): 9 s on 4 vCPUs (Intel Xeon).", "The learned potential PET-OMat, screening and relaxations of candidate slabs, 4 runs (at most 128 atoms): from 56 s (1 face) to 5.7 min (14 faces) on 16 vCPUs (AMD EPYC), summing to 10 min.", "r²SCAN+rVV10 single point, 33 runs: from 12 s (16 atoms, 96 k-points) to 4.7 min (64 atoms, 40 k-points, cell with vacuum) on 16 vCPUs (AMD EPYC), summing to 57 min.", "r²SCAN+rVV10 single point, 6 runs: from 18 s (8 atoms, 140 k-points) to 3.0 min (8 atoms, 1,064 k-points) on 4 vCPUs, summing to 9.7 min.", "r²SCAN+rVV10 single point (16 atoms, 539 k-points): 9 s on one H100 GPU.", "r²SCAN+rVV10 relaxation in a fixed cell, 9 runs (cell with vacuum): from 53 s (24 atoms, 9 k-points, 9 steps) to 4.0 min (80 atoms, 6 k-points, 8 steps) on 16 vCPUs (AMD EPYC), summing to 17 min.", "r²SCAN+rVV10 single point with band energies, 3 runs (cell with vacuum): from 2.3 min (40 atoms, 16 k-points, bands at 20 k-points) to 5.2 min (80 atoms, 12 k-points, bands at 14 k-points) on 16 vCPUs (AMD EPYC), summing to 10 min.", "r²SCAN+rVV10 single point with band energies (8 atoms, 75 k-points, bands at 1 k-point): 12 s on 4 vCPUs (AMD EPYC).", "HSE06 single point with band energies (8 atoms, 75 k-points, bands at 1 k-point): 32 s on 16 vCPUs (AMD EPYC).", "HSE06 single point, 3 runs: from 39 s (8 atoms, 75 k-points) to 17 min (24 atoms, 6 k-points, cell with vacuum) on 16 vCPUs (AMD EPYC), summing to 33 min.", "HSE06 single point (48 atoms, 4 k-points, cell with vacuum): 35 min on 32 vCPUs (AMD EPYC).", "Together these used 54 vCPU-hours and 9 s of an H100.", "These runs were for 9 cuts of its faces together."]}}